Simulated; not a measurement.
{"formula": "TaMn2Co3", "space_group": "Cmmm", "property": "electric field gradients and quadrupole couplings", "method": {"name": "r²SCAN", "program": "dft", "known_error": "In our tests on 74 crystals, none a known magnet or with a U, 83 quadrupole couplings lay typically 10% from the measured ones, but small ones can be far off, and in four salts with nearly degenerate d orbitals Fe's Mössbauer splittings were mostly 1.6 to 3 times too large."}, "notes": ["The gradients are for atoms at rest. Vzz is the tensor's principal value of largest size. A coupling is the size of eQVzz/h, for the isotope's tabulated quadrupole moment Q (Stone, IAEA, INDC(NDS)-0833, 2021). A site's number counts its element's sites in the structure's order.", "Spin–orbit coupling is left out, which can move the gradients at and beside Ta. In our tests it moved some heavy elements' by next to nothing, and Bi's in Bi₂Se₃ by over half.", "The gradients are those of the magnetic state, whose order, uneven filling of the orbitals or slight distortion can give a site a gradient or an asymmetry that the structure's symmetry forbids. Where it makes a site's atoms differ, the largest is given. An NQR line leaves out the hyperfine field of that order, which would split it.", "The remaining notes are on the crystal's structure and ground state.", "r²SCAN puts the magnetic metals Cr, Fe and Co too low in energy beside many of their compounds, so one that has been made can seem unstable, most of all where that element is among its competing phases.", "r²SCAN can give a metal moments that are too large, or that the real one lacks, and can choose the wrong order.", "r²SCAN's large moments on Mn made several metals' volumes over 5% too large in our tests."], "caution": "Some of these results are doubtful; see the notes after them.", "structure": {"cell": {"a": 4.175, "b": 12.51, "c": 5.847}, "sites": [["Ta", "4i", 0, 0.3388, 0], ["Mn", "2a", 0, 0, 0], ["Mn", "2d", 0, 0, 0.5], ["Mn", "4j", 0, 0.3323, 0.5], ["Co", "4l", 0, 0.5, 0.2562], ["Co", "8n", 0, 0.1672, 0.2517]], "relaxed_in": "r²SCAN", "starting_structure": "a calculated one from the Alexandria database"}, "values": {"sites": {"Ta": {"Vzz_1e21_V_per_m2": -2.67, "asymmetry": 0.93, "isotope": "181Ta", "quadrupole_coupling_size_MHz": 205, "highest_NQR_line_MHz": 39.9}, "Mn1": {"Vzz_1e21_V_per_m2": -0.57, "asymmetry": 0.84, "isotope": "55Mn", "quadrupole_coupling_size_MHz": 4.53, "highest_NQR_line_MHz": 1.23}, "Mn2": {"Vzz_1e21_V_per_m2": -0.36, "asymmetry": 0.12, "isotope": "55Mn", "quadrupole_coupling_size_MHz": 2.91, "highest_NQR_line_MHz": 0.871}, "Mn3": {"Vzz_1e21_V_per_m2": 0.74, "asymmetry": 0.28, "isotope": "55Mn", "quadrupole_coupling_size_MHz": 5.94, "highest_NQR_line_MHz": 1.75}, "Co1": {"Vzz_1e21_V_per_m2": 1.83, "asymmetry": 0.26, "Vzz_axis": "along b", "isotope": "59Co", "quadrupole_coupling_size_MHz": 18.6, "highest_NQR_line_MHz": 3.96}, "Co2": {"Vzz_1e21_V_per_m2": 0.78, "asymmetry": 0.94, "Vzz_axis": "along a", "isotope": "59Co", "quadrupole_coupling_size_MHz": 7.88, "highest_NQR_line_MHz": 1.53}}}, "ground_state": {"method": "r²SCAN", "program": "dft", "energy_above_hull_meV_per_atom": 8, "magnetic_order": "ferromagnetic"}, "notes_on_the_results": {"notes": ["By Löwdin's projections, Co1's d orbitals hold 7.85 electrons, and dxy + dx²−y² − (dxz + dyz)/2 − dz² is +0.05, with z along the axis of Vzz; Co2's d orbitals hold 7.83 electrons, and dxy + dx²−y² − (dxz + dyz)/2 − dz² is +0.01, with z along the axis of Vzz. These counts move charge from anions to cations, so they compare only between sites with like neighbours, and to about 0.03 electron. A positive imbalance makes Vzz more positive, but uneven p orbitals, which aren't counted, often outweigh it.", "At Ta, Mn1, Mn2 and Mn3, a coarser mesh of k-points may change the gradient by up to a quarter, or by 0.04 × 10²¹ V/m² where it is small.", "Where the asymmetry is near 1, Vzz's sign and axis say little."]}, "run_times": {"this_property": ["r²SCAN single point with electric field gradients, 2 runs (12 atoms, spin-polarised): 53 s (576 k-points) and 98 s (1,200 k-points) on 16 vCPUs (Intel Xeon).", "r²SCAN single point (12 atoms, 576 k-points, spin-polarised): 84 s on 16 vCPUs (Intel Xeon).", "Together these used 63 vCPU-minutes."]}}